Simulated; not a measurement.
{"formula": "MgNi3B", "space_group": "Pm-3m", "property": "Bader charges", "method": {"name": "r²SCAN, with Bader's analysis of the density", "program": "our DFT code", "known_error": "In our tests on over 100 crystals, our DFT code's and VASP's mean charges of an element differed by 0.01 e in the median, and by about 0.3 e at most, in perchlorates, where our DFT code's match a calculation with all the electrons."}, "notes": ["A Bader charge is not an oxidation state: in a salt it's usually smaller, and in an alloy it also counts how the atoms share the space.", "Our own script averages the atoms' charges, and gives any maximum of the density on a bond between two like atoms of a non-metal or metalloid to those atoms.", "Electrons between the atoms, as in an electride, count as an atom's unless the density has a maximum there."], "caution": "The crystal's structure or ground state is in some doubt; see the notes after the results.", "structure": {"cell": {"a": 3.826}, "sites": [["Mg", "1a", 0, 0, 0], ["Ni", "3c", 0, 0.5, 0.5], ["B", "1b", 0.5, 0.5, 0.5]], "relaxed_in": "r²SCAN", "starting_structure": "a calculated one from the Materials Project"}, "values": {"mean_charges_e": {"Mg": 1.61, "Ni": -0.39, "B": -0.44}, "mean_basin_volumes_Å3": {"Mg": 5.5, "Ni": 14.3, "B": 7.5}}, "ground_state": {"method": "r²SCAN", "program": "our DFT code", "energy_above_hull_meV_per_atom": 74, "magnetic_order": "ferromagnetic", "kind_of_order_is_decided_in_this_method": false}, "notes_on_the_results": {"notes": ["The remaining notes are on the crystal's structure and ground state.", "The magnetic order is undecided, since the lowest states are too close to rank with confidence. DFT often gives a metal weak moments that the real one lacks, so this one's may not be real."]}, "run_times": {"this_property": ["Our DFT code, r²SCAN single point with Bader charges (5 atoms, 1,458 k-points, spin-polarised): 43 s on 4 vCPUs (AMD EPYC)."]}}